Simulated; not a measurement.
{"material": "amorphous Si₈₂Ca₁₈ oxynitride with 62% N", "family": "silicate glasses and oxynitrides", "design": {"base": "Si", "second": "Ca", "second_percent": 18, "third": null, "third_percent": 0, "fourth": null, "fourth_percent": 0, "nitrogen": 62}, "nominal_atomic_percent": {"Ca": 7.53, "N": 36.05, "O": 22.1, "Si": 34.32}, "method": "One cell of this glass, which learned potentials quenched from the melt and DFT then relaxed. One cell's values scatter about the glass's. Springs kept the hot anions from pairing. So fast a quench leaves more disorder than a real glass has, and the composition may really crystallise or unmix. VASP then calculated the cells in r²SCAN+rVV10 at one k-point, without spin. A cell counts as relaxed if no force is over 0.15 eV/Å. A learned potential proposes how the ions follow a strain or a field, and directions in which it slides are pinned. That can leave one cell's modulus a fifth too high. The moduli are Voigt's averages, an upper bound. Neighbours are counted within 1.32 times the cation's usual distance to its three nearest anions, and their means are over the cations. The mean bond length averages each kind of bond's median. The formation energy is from the elements' crystals and molecules, whose runs had their own cutoff and k-meshes, with no correction. The electrons' responses are plain r²SCAN's. The spectrum is of independent electrons on a finer mesh, with the empty bands raised by HSE06's shift. Tauc's line is fitted where α is 30,000 to 200,000 per cm, and no gap is given where it ends well below the cells' lowest transitions. The index is at 633 nm, from ε∞ in a finite field, with that spectrum's dispersion.", "check_against_measurements": {"summary": "Against measurements on dense films and bulk glasses of oxides and oxynitrides, this method's mean error, and its root-mean-square error in a change, were: density 1% low and 5% (45 cases); Young's modulus 18% low and 21% (29 cases); index 1% high and 3% (34 cases); dielectric constant κ 3% low and 37% (76 cases); Tauc gap 13% low and 23% (31 cases, and 1 with no value). Over amorphous materials of all sorts, they were 1% high and 2% for 50 bond lengths, and 1% high and 13% for 53 coordination numbers. No formation energy or thermal conductivity was compared.", "properties": {"density": {"bar": "met", "least_change_taken_as_resolved": "12%"}, "Young's modulus": {"bar": "missed, with an error in a change of 21% (23% among films), against a bar of 11% and 64% for predicting no change", "least_change_taken_as_resolved": "26%"}, "refractive index": {"bar": "missed, with an error in a change of 4.1% among films, against a bar of 3.5% and 19% for predicting no change", "least_change_taken_as_resolved": "7%"}, "dielectric constant κ": {"bar": "missed, with an error in a change of 37% (45% among films), against a bar of 15% and 90% for predicting no change", "least_change_taken_as_resolved": "45%"}, "Tauc gap": {"bar": "missed, with an error in a change of 23%, against a bar of 9% and 39% for predicting no change", "least_change_taken_as_resolved": "26%"}, "mean bond length": {"bar": "missed, with an error in a change of 2.7% among films, against a bar of 2% and 22% for predicting no change", "least_change_taken_as_resolved": "4%"}, "mean coordination number": {"bar": "missed, with an error in a change of 13% (15% among films), against a bar of 10% and 69% for predicting no change", "least_change_taken_as_resolved": "17%"}}}, "atoms_in_the_cell": {"Ca": 7, "N": 36, "O": 23, "Si": 35}, "density_g_per_cm3": 2.708, "youngs_modulus_gpa": 121.746, "mean_coordination": 4.357, "mean_bond_length_angstrom": 1.907, "formation_energy_ev_per_atom": -1.779, "bulk_modulus_gpa": 82.253, "shear_modulus_gpa": 48.57, "failures": [], "structure_from_the_learned_potential": {"cubic_cell_side_angstrom": 10.957, "positions_angstrom": {"Ca": [[9.072, 2.856, 0.773], [0.493, 8.21, 9.612], [2.285, 5.001, 5.866], [8.913, 0.568, 3.175], [7.366, 4.945, 9.319], [6.835, 7.322, 0.65], [3.866, 7.192, 9.479]], "N": [[3.84, 8.714, 5.559], [1.87, 9.381, 3.74], [6.643, 0.304, 6.875], [8.32, 5.333, 0.905], [4.704, 2.122, 5.975], [2.988, 5.447, 0.847], [0.763, 1.183, 0.005], [0.253, 2.229, 8.387], [0.382, 3.185, 1.968], [4.712, 5.419, 2.488], [1.576, 3.694, 10.258], [2.738, 2.313, 1.752], [3.732, 6.683, 7.077], [0.195, 5.592, 0.786], [5.949, 0.614, 10.006], [1.71, 4.851, 3.238], [10.516, 10.528, 9.553], [2.399, 2.658, 4.545], [0.095, 7.182, 2.946], [10.19, 9.135, 7.255], [2.316, 8.837, 8.126], [0.343, 9.652, 1.324], [3.48, 9.878, 10.412], [7.721, 7.082, 2.907], [5.007, 3.072, 0.499], [5.761, 10.762, 4.582], [5.45, 2.437, 8.499], [2.85, 7.11, 3.579], [5.029, 0.289, 1.532], [2.818, 3.473, 7.662], [5.088, 2.431, 3.275], [1.173, 7.543, 5.753], [9.696, 5.92, 9.412], [7.011, 4.58, 3.564], [8.996, 3.846, 7.614], [6.088, 8.535, 7.077]], "O": [[9.676, 4.896, 3.156], [2.119, 0.529, 8.603], [5.432, 5.668, 10.669], [5.91, 9.018, 10.179], [7.705, 2.241, 2.333], [0.217, 0.662, 3.297], [4.601, 9.037, 2.875], [7.084, 7.105, 9.156], [7.236, 2.125, 4.85], [7.028, 9.672, 2.52], [9.142, 0.858, 7.61], [9.879, 6.377, 6.73], [9.382, 9.198, 3.012], [4.372, 10.764, 7.955], [5.692, 6.705, 4.956], [7.74, 9.109, 5.029], [0.639, 4.767, 7.744], [9.211, 0.525, 0.95], [7.991, 9.677, 8.73], [9.608, 7.745, 0.558], [7.478, 2.896, 10.19], [1.78, 6.438, 9.669], [4.493, 4.467, 4.904]], "Si": [[1.614, 5.338, 10.812], [7.901, 8.591, 3.465], [0.936, 10.347, 2.794], [4.206, 2.729, 7.453], [3.083, 10.17, 8.811], [1.408, 2.596, 0.664], [3.455, 8.672, 3.923], [4.634, 4.805, 0.814], [4.026, 2.866, 4.582], [2.682, 8.042, 6.715], [1.796, 3.066, 3.056], [5.581, 10.345, 2.905], [0.728, 0.856, 9.29], [4.433, 1.953, 1.731], [3.012, 5.777, 2.552], [9.659, 2.377, 7.802], [5.702, 0.672, 8.289], [5.549, 5.383, 3.985], [5.001, 10.406, 10.829], [6.789, 2.896, 3.435], [6.064, 1.211, 5.533], [8.214, 5.498, 2.652], [10.005, 5.21, 7.939], [1.416, 3.539, 8.545], [10.545, 10.921, 0.339], [5.987, 2.34, 10.202], [10.316, 8.305, 1.949], [0.176, 4.972, 2.395], [6.785, 8.58, 8.726], [9.644, 6.047, 0.114], [6.511, 9.791, 5.924], [10.645, 7.774, 6.565], [9.419, 10.26, 8.225], [1.272, 7.69, 3.975], [4.948, 7.485, 6.205]]}}, "structure_relaxed_by_dft": {"cubic_cell_side_angstrom": 10.941, "positions_angstrom": {"Ca": [[9.078, 2.837, 0.752], [0.443, 8.167, 9.565], [2.279, 5.009, 5.844], [8.889, 0.544, 3.157], [7.345, 4.934, 9.287], [6.836, 7.293, 0.655], [3.858, 7.224, 9.483]], "N": [[3.843, 8.708, 5.547], [1.885, 9.369, 3.693], [6.625, 0.294, 6.872], [8.319, 5.302, 0.915], [4.701, 2.121, 5.967], [2.991, 5.432, 0.853], [0.704, 1.198, 0.002], [0.237, 2.234, 8.358], [0.396, 3.221, 1.959], [4.735, 5.425, 2.478], [1.569, 3.689, 10.232], [2.729, 2.276, 1.745], [3.713, 6.69, 7.083], [0.206, 5.604, 0.776], [5.936, 0.607, 9.999], [1.734, 4.852, 3.249], [10.485, 10.503, 9.523], [2.39, 2.635, 4.529], [0.12, 7.135, 2.919], [10.14, 9.162, 7.188], [2.277, 8.844, 8.11], [0.339, 9.63, 1.314], [3.487, 9.83, 10.405], [7.71, 7.058, 2.906], [5.008, 3.058, 0.505], [5.761, 10.739, 4.576], [5.435, 2.437, 8.493], [2.867, 7.105, 3.569], [5.03, 0.28, 1.538], [2.812, 3.491, 7.63], [5.089, 2.426, 3.269], [1.159, 7.55, 5.732], [9.681, 5.948, 9.393], [7.016, 4.563, 3.589], [8.966, 3.87, 7.603], [6.086, 8.511, 7.086]], "O": [[9.681, 4.904, 3.184], [2.129, 0.55, 8.65], [5.429, 5.65, 10.638], [5.919, 8.991, 10.204], [7.719, 2.246, 2.328], [0.212, 0.676, 3.253], [4.639, 8.994, 2.869], [7.085, 7.084, 9.169], [7.238, 2.104, 4.844], [7.055, 9.659, 2.52], [9.099, 0.871, 7.622], [9.839, 6.394, 6.725], [9.402, 9.154, 3.047], [4.365, 10.732, 7.956], [5.688, 6.688, 4.969], [7.72, 9.074, 5.027], [0.626, 4.771, 7.719], [9.154, 0.481, 0.94], [7.964, 9.667, 8.735], [9.571, 7.733, 0.564], [7.481, 2.885, 10.164], [1.792, 6.44, 9.654], [4.475, 4.461, 4.891]], "Si": [[1.62, 5.331, 10.792], [7.905, 8.562, 3.467], [0.961, 10.356, 2.757], [4.196, 2.726, 7.442], [3.067, 10.153, 8.814], [1.396, 2.592, 0.661], [3.47, 8.665, 3.909], [4.637, 4.794, 0.81], [4.016, 2.854, 4.574], [2.665, 8.053, 6.702], [1.793, 3.064, 3.044], [5.596, 10.324, 2.899], [0.704, 0.86, 9.269], [4.43, 1.941, 1.73], [3.034, 5.771, 2.556], [9.612, 2.392, 7.797], [5.691, 0.666, 8.286], [5.555, 5.374, 3.985], [5.007, 10.374, 10.828], [6.79, 2.885, 3.435], [6.059, 1.201, 5.531], [8.212, 5.474, 2.665], [9.977, 5.226, 7.924], [1.409, 3.539, 8.518], [10.503, 10.887, 0.329], [5.985, 2.33, 10.19], [10.311, 8.282, 1.943], [0.196, 5.03, 2.409], [6.775, 8.557, 8.73], [9.63, 6.033, 0.114], [6.5, 9.766, 5.93], [10.588, 7.796, 6.499], [9.38, 10.252, 8.201], [1.282, 7.68, 3.961], [4.937, 7.475, 6.21]]}}, "run_times": ["melt and quench on the learned potential PET-MAD-S 1.6 (with VASP's single points, to correct its pressure), 6 runs (98 to 101 atoms): 5,911 to 6,478 s each on 4 vCPUs (AMD EPYC).", "r²SCAN+rVV10 relaxation in VASP, 6 runs (98 to 101 atoms): 222 to 504 s each on 16 vCPUs (AMD EPYC, Intel Xeon).", "r²SCAN response to a field in VASP, 4 runs (98 to 101 atoms): 509 to 1,119 s each on 16 vCPUs (AMD EPYC, Intel Xeon).", "r²SCAN+rVV10 force constants in VASP, 4 runs (98 to 101 atoms): 393 to 934 s each on 16 vCPUs (AMD EPYC, Intel Xeon).", "r²SCAN+rVV10 elastic constants in VASP, 6 runs (98 to 101 atoms): 667 to 883 s each on 16 vCPUs (AMD EPYC, Intel Xeon).", "HSE06 levels in VASP, 4 runs (98 to 101 atoms): 98 to 161 s each on 16 vCPUs (AMD EPYC, Intel Xeon).", "r²SCAN optical spectrum in VASP, 4 runs (98 to 101 atoms): 424 to 709 s each on 16 vCPUs (AMD EPYC, Intel Xeon)."]}